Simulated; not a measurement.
{"formula": "YPdSb", "space_group": "P6_3mc", "property": "orbital make-up of the electronic states", "method": {"name": "r²SCAN, with Löwdin's projections of the states", "program": "our DFT code", "known_error": "In our tests on 61 crystals, our DFT code and VASP agreed within 0.05 eV on a centre and 1 point on a share nine times in ten, but another choice of orbitals often changes a share by 10 to 60% of itself, and typically moves a centre by 0.1 eV, or by 0.3 for an early metal's d and 0.7 for a metal's p."}, "notes": ["Our DFT code projects the states on free atoms' orbitals, made orthogonal by Löwdin's method, and our own script averages over energy, so counts and shares are approximate.", "A shell's centre is the mean energy of the middle 80% of its filled states, over all its element's atoms, and its marks are the means around their 10% and 90% points. Its count includes its share of the bonds, so a formally empty shell has one too.", "Energies are from the Fermi level, and states are counted down to −12 eV, or −17 for Y 4d, Sb 5s and Sb 5p. A shell may have gaps between its marks, so its centre is a mean and needn't be a level. Weight in a distant band can pull a mark far out, and the centre too.", "Densities of states are of both spins, and are converged to about 5%, except beside narrow peaks and in dips. Those at the Fermi level are averaged over about 0.1 eV, so beside a steep edge they take in its tail.", "The rest of the states lies in shells that aren't named, such as most elements' outer s, or in no orbital, as between the atoms. Most metals' empty p shells aren't projected on, so their neighbours' counts and shares take in part of that weight.", "The d shell of Y is wide enough to take in part of the neighbours' states, so its weight in the filled states and at the Fermi level can be too high.", "These states are calculated without spin–orbit coupling, which would split Sb 5p."], "values": {"filled_shells": {"Y 4d": {"electrons_per_atom": 2.1, "centre_eV": -3.21, "lower_mark_eV": null, "upper_mark_eV": -1.2}, "Pd 4d": {"electrons_per_atom": 9.4, "centre_eV": -3.83, "lower_mark_eV": -5.1, "upper_mark_eV": -2.2}, "Sb 5s": {"electrons_per_atom": 1.5, "centre_eV": -10.58, "lower_mark_eV": -11.0, "upper_mark_eV": -7.1}, "Sb 5p": {"electrons_per_atom": 3.8, "centre_eV": -3.74, "lower_mark_eV": -5.6, "upper_mark_eV": -1.5}}, "states_at_the_fermi_level_per_eV_per_atom": 0.074, "mean_states_per_eV_per_atom_in_ranges_from_the_fermi_level": {"−1.5 to 0 eV": 0.23, "−0.3 to 0 eV": 0.028, "0 to 0.3 eV": 0.26, "0 to 1.5 eV": 0.52}, "shares_at_the_fermi_level_percent": {"Y 4d": 57, "Sb 5p": 24, "Pd 4d": 13, "Sb 5s": 1, "the rest": 5}, "states_at_the_fermi_level_per_eV_per_atom_of_its_element": {"Y 4d": 0.13, "Pd 4d": 0.028, "Sb 5s": 0.003, "Sb 5p": 0.053}}, "structure": {"cell": {"a": 4.575, "c": 7.451}, "sites": [["Y", "2a", 0, 0, 0], ["Pd", "2b", "1/3", "2/3", 0.1654], ["Sb", "2b", "1/3", "2/3", 0.7735]], "relaxed_in": "r²SCAN", "starting_structure": "a calculated one from the Alexandria database"}, "ground_state": {"method": "r²SCAN", "program": "our DFT code", "energy_above_hull_meV_per_atom": 56, "magnetic_order": "none"}, "notes_on_the_results": {"notes": ["Part of Y 4d lies far down, among the s bands, which pull its lower mark down to −7.8 eV, so that isn't given as a value.", "Within 1.5 eV of the Fermi level the density of states, per eV and atom and averaged over about 0.1 eV, is highest (1.23) at +1.10 eV. It stays above half of that from +0.93 to +1.28 eV. Within 1.5 eV of the Fermi level it is lowest (0.025) at −0.15 eV.", "The remaining notes are on the crystal's structure and ground state.", "The crystal lies 56 meV per atom above another structure of this formula, one from the Materials Project in space group F-43m."]}, "run_times": {"this_property": ["Our DFT code, r²SCAN single point with density of states (6 atoms, 405 k-points, 2,601-point k-mesh for the density of states): 93 s on 4 vCPUs (Intel Xeon)."]}}